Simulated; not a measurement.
{"material": "monolayer MoSi₂N₄ on Ru(11-20)", "family": "contacts to monolayer semiconductors", "design": {"channel": "MoSi2N4", "contact": "Ru", "face": "(11-20)"}, "system": "monolayer MoSi₂N₄ on Ru(11-20)", "channel": "MoSi₂N₄", "contact": "Ru", "contact_structure": "hcp", "contact_face": "(11-20)", "method": "One unstrained sheet on a slab of the contact, relaxed in r²SCAN+rVV10 by our DFT code, with 0.1 eV of Gaussian smearing, from a structure that the learned potential PET-MAD had chosen and relaxed. The free sheet's HSE06 band edges, with spin–orbit shifts from r²SCAN in VASP, are placed by the electrostatic potential at the sheet's innermost atoms. The values are the cells' weighted mean.", "check_against_measurements": {"summary": "Against published spectra of 18 monolayers on clean conductors (such as those of Bruix et al.), hole barriers were 0.20 eV off (root mean square, and 0.64 at worst), and the change from one channel to another 0.13 eV off, while three monolayer transistors' electron barriers (Xing et al. and Liu et al.) were 0.16 to 0.63 eV under the calculated ones. The change from one contact to another is much less sure: in those spectra it was 0.23 eV off, no better than predicting no change (0.20), and in devices, mostly of thicker flakes that were calculated as one sheet, it was 0.34 eV off against 0.42, a gain that rests on one laboratory's series, with only 5 of 14 large calculated changes measured at half their size or more. One more measured contact gave no result, as its relaxation didn't settle. A later comparison, with one spectrum each of MoSSe, WSSe, PtTe₂, phosphorene, arsenene and PbI₂ (such as that of Sakano et al.), was worse: their hole barriers were 0.38 eV off (0.73 for phosphorene), and a change of channel 0.41 eV, against 0.73 for predicting none. Beyond those, only the dichalcogenides of Mo and W, PtSe₂, InSe and GaSe were compared. The other properties, the metallic compounds and most of the other contacts weren't.", "properties": {"electron barrier": {"bar": "missed, with an error of 0.23 eV in a change of contact in spectra, against 0.20 for predicting no change, though it met the bar in devices and, over all the spectra, for a change of channel", "least_change_taken_as_resolved": "0.45 eV"}, "hole barrier": {"bar": "missed, with an error of 0.23 eV in a change of contact in spectra, against 0.20 for predicting no change, though it met the bar in devices and, over all the spectra, for a change of channel", "least_change_taken_as_resolved": "0.45 eV"}}, "failed": {"a barrier's change between two contacts, against spectra": "an error in a change of 0.23 eV, against a bar of 0.40 and 0.20 for predicting no change, though it beat that against devices"}}, "limits": "This is an ideal, clean and static contact to an undoped sheet, unlike a metal that is evaporated straight onto one. The free sheet's edges are moved rigidly, which leaves out the contact's screening of the gap and the mixing of their states. Barriers read from transistors can be far lower. Only pure Fe, Co and Ni have spin, and no charge density wave is looked for, though a contact's free top layer can relax into one. The sheet can shift one thin slab's work function by up to about 0.3 eV.", "caution": "Some of these results are doubtful; see the notes after them.", "definitions": "The electron barrier is the sheet's conduction edge less the Fermi level, and the hole barrier the Fermi level less its valence edge. The spacing is between the two facing planes of atoms. The work of separation parts the two without letting either relax.", "free_sheet": {"structure": "MoSi₂N₄ type (α₁)", "lattice_A": [2.889, 2.889], "ionisation_energy_eV": 5.873, "electron_affinity_eV": 3.496}, "values": {"electron_barrier_eV": 0.076, "hole_barrier_eV": 2.301, "work_function_of_slab_underside_eV": 4.437, "vacuum_level_change_on_adding_sheet_eV": -0.875, "rigid_work_of_separation_J_per_m2": 0.846, "spacing_between_outer_planes_A": 2.291}, "cells": [{"contact_thickness": "6 planes", "contact_strains": [-0.0027, -0.0267], "area_A2": 115.67, "weight": 0.5, "values": {"electron_barrier_eV": 0.076, "hole_barrier_eV": 2.301, "work_function_of_slab_underside_eV": 4.479, "vacuum_level_change_on_adding_sheet_eV": -0.914, "rigid_work_of_separation_J_per_m2": 0.828, "spacing_between_outer_planes_A": 2.305}, "largest_force_eV_per_A": 0.021, "structure_from_learned_potential": {"cell_A": [[-8.668, 5.004, 0.0], [-10.113, -7.507, 0.0], [0.0, 0.0, 30.055]], "symbols": ["Mo", "N", "Si", "N", "N", "Si", "N", "Mo", "N", "Si", "N", "N", "Si", "N", "Mo", "N", "Si", "N", "N", "Si", "N", "Mo", "N", "Si", "N", "N", "Si", "N", "Mo", "N", "Si", "N", "N", "Si", "N", "Mo", "N", "Si", "N", "N", "Si", "N", "Mo", "N", "Si", "N", "N", "Si", "N", "Mo", "N", "Si", "N", "N", "Si", "N", "Mo", "N", "Si", "N", "N", "Si", "N", "Mo", "N", "Si", "N", "N", "Si", "N", "Mo", "N", "Si", "N", "N", "Si", "N", "Mo", "N", "Si", "N", "N", "Si", "N", "Mo", "N", "Si", "N", "N", "Si", "N", "Mo", "N", "Si", "N", "N", "Si", "N", "Mo", "N", "Si", "N", "N", "Si", "N", "Mo", "N", "Si", "N", "N", "Si", "N", "Ru", "Ru", "Ru", "Ru", "Ru", "Ru", "Ru", "Ru", "Ru", "Ru", "Ru", "Ru", "Ru", "Ru", "Ru", "Ru", "Ru", "Ru", "Ru", "Ru", "Ru", "Ru", "Ru", "Ru", "Ru", "Ru", "Ru", "Ru", "Ru", "Ru", "Ru", "Ru", "Ru", "Ru", "Ru", "Ru", "Ru", "Ru", "Ru", "Ru", "Ru", "Ru", "Ru", "Ru", "Ru", "Ru", "Ru", "Ru", "Ru", "Ru", "Ru", "Ru", "Ru", "Ru", "Ru", "Ru", "Ru", "Ru", "Ru", "Ru", "Ru", "Ru", "Ru", "Ru", "Ru", "Ru", "Ru", "Ru", "Ru", "Ru", "Ru", "Ru"], "positions_A": [[-16.853, -3.277, 19.546], [-16.85, -1.607, 20.802], [-16.849, -1.609, 22.54], [-15.405, -2.441, 23.049], [-16.856, -1.619, 18.269], [-16.84, -1.61, 16.564], [-15.38, -2.436, 16.048], [-12.513, -5.78, 19.562], [-12.515, -4.108, 20.816], [-12.516, -4.109, 22.551], [-11.068, -4.944, 23.048], [-12.502, -4.112, 18.303], [-12.522, -4.106, 16.602], [-11.09, -4.96, 16.027], [-13.96, -3.272, 19.555], [-13.964, -1.603, 20.811], [-13.961, -1.606, 22.547], [-12.515, -2.439, 23.05], [-13.96, -1.59, 18.289], [-13.95, -1.593, 16.588], [-12.527, -2.449, 16.083], [-15.407, -0.768, 19.544], [-15.41, 0.9, 20.801], [-15.406, 0.895, 22.538], [-13.962, 0.063, 23.048], [-15.402, 0.916, 18.27], [-15.401, 0.915, 16.568], [-13.955, 0.084, 16.039], [-9.624, -5.781, 19.547], [-9.621, -4.111, 20.802], [-9.625, -4.111, 22.539], [-8.181, -4.945, 23.043], [-9.633, -4.12, 18.265], [-9.615, -4.138, 16.557], [-8.155, -4.953, 16.045], [-11.066, -3.281, 19.556], [-11.067, -1.608, 20.808], [-11.07, -1.607, 22.544], [-9.624, -2.442, 23.042], [-11.063, -1.62, 18.287], [-11.076, -1.637, 16.585], [-9.625, -2.473, 16.01], [-12.513, -0.776, 19.558], [-12.518, 0.895, 20.812], [-12.517, 0.896, 22.547], [-11.07, 0.062, 23.046], [-12.509, 0.883, 18.295], [-12.507, 0.889, 16.595], [-11.08, 0.024, 16.044], [-8.183, -3.272, 19.534], [-8.183, -1.605, 20.794], [-8.182, -1.608, 22.533], [-6.739, -2.442, 23.042], [-8.191, -1.6, 18.249], [-8.189, -1.594, 16.54], [-6.728, -2.406, 16.011], [-9.625, -0.773, 19.541], [-9.623, 0.894, 20.802], [-9.626, 0.894, 22.539], [-8.182, 0.058, 23.04], [-9.639, 0.902, 18.269], [-9.647, 0.894, 16.566], [-8.2, 0.084, 16.006], [-11.071, 1.726, 19.559], [-11.07, 3.396, 20.816], [-11.071, 3.397, 22.55], [-9.624, 2.561, 23.047], [-11.072, 3.388, 18.308], [-11.09, 3.402, 16.608], [-9.657, 2.573, 16.018], [-5.293, -3.272, 19.548], [-5.3, -1.605, 20.806], [-5.295, -1.607, 22.543], [-3.85, -2.44, 23.05], [-5.292, -1.594, 18.277], [-5.275, -1.6, 16.573], [-3.843, -2.456, 16.088], [-6.741, -0.769, 19.535], [-6.744, 0.895, 20.797], [-6.739, 0.893, 22.536], [-5.295, 0.061, 23.047], [-6.734, 0.898, 18.248], [-6.736, 0.903, 16.538], [-5.264, 0.076, 16.021], [-8.182, 1.729, 19.532], [-8.182, 3.393, 20.799], [-8.182, 3.394, 22.538], [-6.738, 2.561, 23.043], [-8.18, 3.394, 18.246], [-8.182, 3.394, 16.535], [-6.71, 2.575, 15.998], [-3.85, -0.774, 19.563], [-3.851, 0.896, 20.819], [-3.848, 0.895, 22.553], [-2.402, 0.062, 23.054], [-3.857, 0.894, 18.314], [-3.836, 0.909, 16.615], [-2.42, 0.055, 16.123], [-5.298, 1.73, 19.554], [-5.297, 3.4, 20.811], [-5.293, 3.396, 22.546], [-3.848, 2.565, 23.055], [-5.303, 3.406, 18.294], [-5.277, 3.404, 16.594], [-3.84, 2.568, 16.122], [-0.955, -0.776, 19.548], [-0.955, 0.892, 20.81], [-0.958, 0.893, 22.546], [0.488, 0.058, 23.044], [-0.949, 0.897, 18.285], [-0.974, 0.88, 16.581], [0.479, 0.063, 16.0], [-9.052, 0.793, 13.618], [-4.64, 0.373, 13.667], [0.051, 0.023, 13.651], [-14.241, -2.922, 13.627], [-9.637, -3.245, 13.631], [-5.0, -3.766, 13.625], [-10.354, 3.032, 13.652], [-5.929, 2.617, 13.632], [-11.354, -5.255, 13.672], [-15.528, -0.686, 13.6], [-10.937, -1.038, 13.623], [-6.389, -1.623, 13.627], [-11.425, 1.053, 12.319], [-6.852, 0.598, 12.322], [-2.272, 0.207, 12.37], [-16.503, -2.714, 12.319], [-11.932, -3.123, 12.346], [-7.363, -3.556, 12.311], [-4.035, -1.739, 12.348], [-8.134, 2.853, 12.321], [-13.689, -5.09, 12.362], [-9.119, -5.467, 12.333], [-13.2, -0.896, 12.326], [-8.615, -1.311, 12.304], [-13.724, 1.251, 10.99], [-9.149, 0.834, 10.99], [-4.575, 0.417, 10.99], [-18.78, -2.502, 10.99], [-14.206, -2.919, 10.99], [-9.631, -3.336, 10.99], [-6.34, -1.529, 10.99], [-10.434, 3.058, 10.99], [-5.859, 2.641, 10.99], [-11.397, -5.282, 10.99], [-15.49, -0.695, 10.99], [-10.915, -1.112, 10.99], [-7.344, -3.545, 9.62], [-11.437, 1.043, 9.62], [-6.862, 0.626, 9.62], [-2.287, 0.208, 9.62], [-16.493, -2.711, 9.62], [-11.918, -3.128, 9.62], [-8.628, -1.321, 9.62], [-4.053, -1.738, 9.62], [-8.146, 2.85, 9.62], [-13.684, -5.074, 9.62], [-9.109, -5.491, 9.62], [-13.202, -0.904, 9.62], [-9.631, -3.336, 8.26], [-13.724, 1.251, 8.26], [-9.149, 0.834, 8.26], [-4.575, 0.417, 8.26], [-18.78, -2.502, 8.26], [-14.206, -2.919, 8.26], [-10.915, -1.112, 8.26], [-6.34, -1.529, 8.26], [-10.434, 3.058, 8.26], [-5.859, 2.641, 8.26], [-11.397, -5.282, 8.26], [-15.49, -0.695, 8.26], [-11.918, -3.128, 7.0], [-7.344, -3.545, 7.0], [-11.437, 1.043, 7.0], [-6.862, 0.626, 7.0], [-2.287, 0.208, 7.0], [-16.493, -2.711, 7.0], [-13.202, -0.904, 7.0], [-8.628, -1.321, 7.0], [-4.053, -1.738, 7.0], [-8.146, 2.85, 7.0], [-13.684, -5.074, 7.0], [-9.109, -5.491, 7.0]]}, "structure_after_dft": {"cell_A": [[-8.668, 5.004, 0.0], [-10.113, -7.507, 0.0], [0.0, 0.0, 30.055]], "symbols": ["Mo", "N", "Si", "N", "N", "Si", "N", "Mo", "N", "Si", "N", "N", "Si", "N", "Mo", "N", "Si", "N", "N", "Si", "N", "Mo", "N", "Si", "N", "N", "Si", "N", "Mo", "N", "Si", "N", "N", "Si", "N", "Mo", "N", "Si", "N", "N", "Si", "N", "Mo", "N", "Si", "N", "N", "Si", "N", "Mo", "N", "Si", "N", "N", "Si", "N", "Mo", "N", "Si", "N", "N", "Si", "N", "Mo", "N", "Si", "N", "N", "Si", "N", "Mo", "N", "Si", "N", "N", "Si", "N", "Mo", "N", "Si", "N", "N", "Si", "N", "Mo", "N", "Si", "N", "N", "Si", "N", "Mo", "N", "Si", "N", "N", "Si", "N", "Mo", "N", "Si", "N", "N", "Si", "N", "Mo", "N", "Si", "N", "N", "Si", "N", "Ru", "Ru", "Ru", "Ru", "Ru", "Ru", "Ru", "Ru", "Ru", "Ru", "Ru", "Ru", "Ru", "Ru", "Ru", "Ru", "Ru", "Ru", "Ru", "Ru", "Ru", "Ru", "Ru", "Ru", "Ru", "Ru", "Ru", "Ru", "Ru", "Ru", "Ru", "Ru", "Ru", "Ru", "Ru", "Ru", "Ru", "Ru", "Ru", "Ru", "Ru", "Ru", "Ru", "Ru", "Ru", "Ru", "Ru", "Ru", "Ru", "Ru", "Ru", "Ru", "Ru", "Ru", "Ru", "Ru", "Ru", "Ru", "Ru", "Ru", "Ru", "Ru", "Ru", "Ru", "Ru", "Ru", "Ru", "Ru", "Ru", "Ru", "Ru", "Ru"], "positions_A": [[-16.836, -3.276, 19.528], [-16.833, -1.606, 20.768], [-16.834, -1.607, 22.502], [-15.39, -2.44, 23.005], [-16.83, -1.617, 18.276], [-16.808, -1.612, 16.55], [-15.354, -2.433, 16.065], [-12.498, -5.779, 19.542], [-12.494, -4.106, 20.777], [-12.498, -4.107, 22.51], [-11.052, -4.943, 23.0], [-12.491, -4.116, 18.308], [-12.51, -4.108, 16.588], [-11.084, -4.957, 16.036], [-13.944, -3.272, 19.537], [-13.945, -1.602, 20.775], [-13.945, -1.604, 22.509], [-12.498, -2.437, 23.001], [-13.945, -1.595, 18.297], [-13.928, -1.59, 16.576], [-12.519, -2.458, 16.105], [-15.389, -0.767, 19.527], [-15.394, 0.903, 20.763], [-15.392, 0.897, 22.499], [-13.948, 0.065, 23.001], [-15.381, 0.911, 18.276], [-15.378, 0.914, 16.554], [-13.932, 0.086, 16.062], [-9.606, -5.776, 19.519], [-9.603, -4.109, 20.758], [-9.61, -4.109, 22.495], [-8.167, -4.943, 22.995], [-9.61, -4.121, 18.238], [-9.592, -4.135, 16.482], [-8.112, -4.967, 16.056], [-11.046, -3.279, 19.521], [-11.046, -1.608, 20.762], [-11.054, -1.606, 22.496], [-9.61, -2.442, 22.99], [-11.048, -1.618, 18.268], [-11.059, -1.635, 16.532], [-9.591, -2.457, 16.016], [-12.495, -0.776, 19.531], [-12.499, 0.895, 20.772], [-12.502, 0.897, 22.505], [-11.055, 0.062, 22.993], [-12.494, 0.887, 18.296], [-12.487, 0.895, 16.576], [-11.078, 0.026, 16.044], [-8.169, -3.272, 19.506], [-8.171, -1.605, 20.752], [-8.168, -1.607, 22.489], [-6.727, -2.44, 22.995], [-8.168, -1.599, 18.254], [-8.167, -1.589, 16.529], [-6.715, -2.41, 16.025], [-9.611, -0.768, 19.504], [-9.607, 0.893, 20.755], [-9.611, 0.895, 22.492], [-8.169, 0.059, 22.989], [-9.621, 0.905, 18.234], [-9.631, 0.905, 16.473], [-8.162, 0.084, 16.017], [-11.052, 1.727, 19.528], [-11.052, 3.396, 20.777], [-11.056, 3.398, 22.509], [-9.61, 2.56, 22.997], [-11.056, 3.394, 18.308], [-11.078, 3.415, 16.587], [-9.643, 2.608, 16.022], [-5.275, -3.269, 19.527], [-5.285, -1.604, 20.771], [-5.28, -1.605, 22.505], [-3.835, -2.439, 23.003], [-5.278, -1.592, 18.278], [-5.264, -1.595, 16.546], [-3.833, -2.45, 16.114], [-6.724, -0.769, 19.516], [-6.73, 0.896, 20.761], [-6.724, 0.895, 22.497], [-5.281, 0.063, 23.002], [-6.714, 0.899, 18.261], [-6.714, 0.904, 16.535], [-5.249, 0.084, 16.028], [-8.171, 1.728, 19.505], [-8.168, 3.39, 20.763], [-8.167, 3.395, 22.499], [-6.723, 2.561, 22.998], [-8.167, 3.399, 18.258], [-8.172, 3.402, 16.53], [-6.704, 2.575, 16.029], [-3.834, -0.772, 19.541], [-3.836, 0.897, 20.783], [-3.833, 0.897, 22.515], [-2.386, 0.062, 23.007], [-3.84, 0.894, 18.31], [-3.816, 0.918, 16.584], [-2.4, 0.064, 16.141], [-5.28, 1.733, 19.534], [-5.279, 3.4, 20.776], [-5.277, 3.398, 22.51], [-3.831, 2.566, 23.009], [-5.283, 3.405, 18.292], [-5.259, 3.406, 16.562], [-3.825, 2.573, 16.139], [-0.94, -0.773, 19.53], [-0.936, 0.895, 20.773], [-0.941, 0.895, 22.507], [0.503, 0.058, 22.998], [-0.935, 0.899, 18.287], [-0.958, 0.887, 16.559], [0.504, 0.072, 16.034], [-8.967, 0.77, 13.766], [-4.563, 0.373, 13.769], [0.18, -0.013, 13.774], [-14.193, -2.908, 13.713], [-9.572, -3.266, 13.77], [-4.952, -3.806, 13.732], [-10.425, 3.034, 13.753], [-6.059, 2.647, 13.766], [-11.438, -5.269, 13.779], [-15.652, -0.649, 13.713], [-11.02, -0.998, 13.757], [-6.445, -1.634, 13.742], [-11.427, 1.064, 12.388], [-6.832, 0.583, 12.399], [-2.267, 0.211, 12.449], [-16.487, -2.723, 12.392], [-11.93, -3.102, 12.442], [-7.381, -3.547, 12.373], [-4.046, -1.758, 12.435], [-8.149, 2.841, 12.385], [-13.695, -5.089, 12.443], [-9.131, -5.472, 12.395], [-13.206, -0.896, 12.394], [-8.626, -1.3, 12.381], [-13.724, 1.251, 11.077], [-9.149, 0.834, 11.077], [-4.575, 0.417, 11.077], [-18.78, -2.502, 11.077], [-14.206, -2.919, 11.077], [-9.631, -3.336, 11.077], [-6.34, -1.529, 11.077], [-10.434, 3.058, 11.077], [-5.859, 2.641, 11.077], [-11.397, -5.282, 11.077], [-15.49, -0.695, 11.077], [-10.915, -1.112, 11.077], [-7.344, -3.545, 9.694], [-11.437, 1.043, 9.694], [-6.862, 0.626, 9.694], [-2.287, 0.208, 9.694], [-16.493, -2.711, 9.694], [-11.918, -3.128, 9.694], [-8.628, -1.321, 9.694], [-4.053, -1.738, 9.694], [-8.146, 2.85, 9.694], [-13.684, -5.074, 9.694], [-9.109, -5.491, 9.694], [-13.202, -0.904, 9.694], [-9.631, -3.336, 8.331], [-13.724, 1.251, 8.331], [-9.149, 0.834, 8.331], [-4.575, 0.417, 8.331], [-18.78, -2.502, 8.331], [-14.206, -2.919, 8.331], [-10.915, -1.112, 8.331], [-6.34, -1.529, 8.331], [-10.434, 3.058, 8.331], [-5.859, 2.641, 8.331], [-11.397, -5.282, 8.331], [-15.49, -0.695, 8.331], [-11.918, -3.128, 7.05], [-7.344, -3.545, 7.05], [-11.437, 1.043, 7.05], [-6.862, 0.626, 7.05], [-2.287, 0.208, 7.05], [-16.493, -2.711, 7.05], [-13.202, -0.904, 7.05], [-8.628, -1.321, 7.05], [-4.053, -1.738, 7.05], [-8.146, 2.85, 7.05], [-13.684, -5.074, 7.05], [-9.109, -5.491, 7.05]]}}, {"contact_thickness": "7 planes", "contact_strains": [-0.0027, -0.0267], "area_A2": 115.67, "weight": 0.5, "values": {"electron_barrier_eV": 0.076, "hole_barrier_eV": 2.301, "work_function_of_slab_underside_eV": 4.396, "vacuum_level_change_on_adding_sheet_eV": -0.836, "rigid_work_of_separation_J_per_m2": 0.864, "spacing_between_outer_planes_A": 2.278}, "largest_force_eV_per_A": 0.035, "structure_from_learned_potential": {"cell_A": [[-8.668, 5.004, 0.0], [-10.113, -7.507, 0.0], [0.0, 0.0, 31.415]], "symbols": ["Mo", "N", "Si", "N", "N", "Si", "N", "Mo", "N", "Si", "N", "N", "Si", "N", "Mo", "N", "Si", "N", "N", "Si", "N", "Mo", "N", "Si", "N", "N", "Si", "N", "Mo", "N", "Si", "N", "N", "Si", "N", "Mo", "N", "Si", "N", "N", "Si", "N", "Mo", "N", "Si", "N", "N", "Si", "N", "Mo", "N", "Si", "N", "N", "Si", "N", "Mo", "N", "Si", "N", "N", "Si", "N", "Mo", "N", "Si", "N", "N", "Si", "N", "Mo", "N", "Si", "N", "N", "Si", "N", "Mo", "N", "Si", "N", "N", "Si", "N", "Mo", "N", "Si", "N", "N", "Si", "N", "Mo", "N", "Si", "N", "N", "Si", "N", "Mo", "N", "Si", "N", "N", "Si", "N", "Mo", "N", "Si", "N", "N", "Si", "N", "Ru", "Ru", "Ru", "Ru", "Ru", "Ru", "Ru", "Ru", "Ru", "Ru", "Ru", "Ru", "Ru", "Ru", "Ru", "Ru", "Ru", "Ru", "Ru", "Ru", "Ru", "Ru", "Ru", "Ru", "Ru", "Ru", "Ru", "Ru", "Ru", "Ru", "Ru", "Ru", "Ru", "Ru", "Ru", "Ru", "Ru", "Ru", "Ru", "Ru", "Ru", "Ru", "Ru", "Ru", "Ru", "Ru", "Ru", "Ru", "Ru", "Ru", "Ru", "Ru", "Ru", "Ru", "Ru", "Ru", "Ru", "Ru", "Ru", "Ru", "Ru", "Ru", "Ru", "Ru", "Ru", "Ru", "Ru", "Ru", "Ru", "Ru", "Ru", "Ru", "Ru", "Ru", "Ru", "Ru", "Ru", "Ru", "Ru", "Ru", "Ru", "Ru", "Ru", "Ru"], "positions_A": [[-16.837, -3.271, 20.906], [-16.834, -1.601, 22.162], [-16.833, -1.603, 23.9], [-15.389, -2.435, 24.409], [-16.839, -1.614, 19.628], [-16.824, -1.605, 17.923], [-15.362, -2.431, 17.406], [-12.497, -5.774, 20.923], [-12.499, -4.102, 22.176], [-12.5, -4.103, 23.911], [-11.052, -4.937, 24.408], [-12.485, -4.106, 19.665], [-12.506, -4.1, 17.964], [-11.074, -4.955, 17.387], [-13.944, -3.266, 20.915], [-13.948, -1.597, 22.171], [-13.946, -1.6, 23.907], [-12.499, -2.433, 24.41], [-13.944, -1.583, 19.649], [-13.934, -1.586, 17.948], [-12.511, -2.443, 17.446], [-15.391, -0.762, 20.903], [-15.394, 0.906, 22.16], [-15.391, 0.901, 23.898], [-13.947, 0.069, 24.408], [-15.386, 0.922, 19.629], [-15.385, 0.921, 17.928], [-13.938, 0.092, 17.399], [-9.608, -5.775, 20.907], [-9.605, -4.105, 22.162], [-9.609, -4.105, 23.899], [-8.165, -4.939, 24.403], [-9.616, -4.115, 19.624], [-9.599, -4.133, 17.917], [-8.137, -4.948, 17.404], [-11.049, -3.275, 20.916], [-11.051, -1.602, 22.169], [-11.054, -1.601, 23.904], [-9.608, -2.436, 24.402], [-11.046, -1.614, 19.648], [-11.06, -1.632, 17.947], [-9.609, -2.469, 17.37], [-12.497, -0.77, 20.918], [-12.502, 0.901, 22.172], [-12.501, 0.902, 23.908], [-11.054, 0.068, 24.407], [-12.492, 0.889, 19.656], [-12.49, 0.896, 17.956], [-11.064, 0.028, 17.404], [-8.168, -3.266, 20.894], [-8.167, -1.599, 22.154], [-8.166, -1.602, 23.893], [-6.724, -2.436, 24.402], [-8.175, -1.594, 19.608], [-8.174, -1.588, 17.9], [-6.712, -2.398, 17.369], [-9.609, -0.767, 20.902], [-9.607, 0.9, 22.162], [-9.61, 0.9, 23.9], [-8.166, 0.065, 24.4], [-9.623, 0.909, 19.63], [-9.632, 0.9, 17.926], [-8.186, 0.091, 17.366], [-11.055, 1.732, 20.92], [-11.054, 3.402, 22.176], [-11.055, 3.403, 23.911], [-9.608, 2.568, 24.407], [-11.056, 3.394, 19.67], [-11.074, 3.409, 17.97], [-9.643, 2.58, 17.377], [-5.277, -3.265, 20.908], [-5.284, -1.599, 22.167], [-5.279, -1.601, 23.903], [-3.834, -2.434, 24.41], [-5.277, -1.587, 19.638], [-5.259, -1.593, 17.933], [-3.827, -2.449, 17.451], [-6.725, -0.763, 20.895], [-6.728, 0.901, 22.158], [-6.723, 0.899, 23.896], [-5.28, 0.067, 24.408], [-6.719, 0.904, 19.608], [-6.72, 0.909, 17.898], [-5.248, 0.083, 17.38], [-8.166, 1.735, 20.892], [-8.165, 3.399, 22.159], [-8.166, 3.4, 23.898], [-6.722, 2.567, 24.403], [-8.165, 3.4, 19.605], [-8.166, 3.4, 17.894], [-6.694, 2.581, 17.357], [-3.834, -0.768, 20.924], [-3.836, 0.903, 22.179], [-3.833, 0.901, 23.914], [-2.386, 0.068, 24.415], [-3.841, 0.9, 19.676], [-3.82, 0.916, 17.977], [-2.405, 0.062, 17.486], [-5.282, 1.736, 20.914], [-5.281, 3.406, 22.171], [-5.277, 3.403, 23.907], [-3.832, 2.571, 24.415], [-5.288, 3.412, 19.654], [-5.26, 3.41, 17.955], [-3.824, 2.574, 17.485], [-0.939, -0.77, 20.909], [-0.939, 0.898, 22.171], [-0.942, 0.899, 23.907], [0.504, 0.064, 24.404], [-0.933, 0.903, 19.646], [-0.959, 0.886, 17.942], [0.494, 0.069, 17.359], [-9.038, 0.789, 14.991], [-4.64, 0.371, 15.035], [0.059, 0.022, 15.019], [-14.244, -2.922, 14.996], [-9.632, -3.236, 15.0], [-4.996, -3.775, 14.996], [-10.352, 3.028, 15.022], [-5.94, 2.618, 15.003], [-11.352, -5.252, 15.038], [-15.536, -0.682, 14.969], [-10.944, -1.029, 14.996], [-6.394, -1.63, 14.998], [-11.423, 1.053, 13.683], [-6.847, 0.597, 13.687], [-2.269, 0.207, 13.74], [-16.501, -2.715, 13.683], [-11.928, -3.121, 13.713], [-7.362, -3.556, 13.674], [-4.037, -1.74, 13.715], [-8.136, 2.852, 13.685], [-13.69, -5.089, 13.73], [-9.12, -5.466, 13.699], [-13.202, -0.897, 13.689], [-8.616, -1.31, 13.667], [-13.724, 1.251, 12.36], [-9.149, 0.834, 12.36], [-4.575, 0.417, 12.36], [-18.78, -2.502, 12.36], [-14.206, -2.919, 12.36], [-9.631, -3.336, 12.36], [-6.34, -1.529, 12.36], [-10.434, 3.058, 12.36], [-5.859, 2.641, 12.36], [-11.397, -5.282, 12.36], [-15.49, -0.695, 12.36], [-10.915, -1.112, 12.36], [-7.344, -3.545, 10.99], [-11.437, 1.043, 10.99], [-6.862, 0.626, 10.99], [-2.287, 0.208, 10.99], [-16.493, -2.711, 10.99], [-11.918, -3.128, 10.99], [-8.628, -1.321, 10.99], [-4.053, -1.738, 10.99], [-8.146, 2.85, 10.99], [-13.684, -5.074, 10.99], [-9.109, -5.491, 10.99], [-13.202, -0.904, 10.99], [-9.631, -3.336, 9.606], [-13.724, 1.251, 9.606], [-9.149, 0.834, 9.606], [-4.575, 0.417, 9.606], [-18.78, -2.502, 9.606], [-14.206, -2.919, 9.606], [-10.915, -1.112, 9.606], [-6.34, -1.529, 9.606], [-10.434, 3.058, 9.606], [-5.859, 2.641, 9.606], [-11.397, -5.282, 9.606], [-15.49, -0.695, 9.606], [-11.918, -3.128, 8.269], [-7.344, -3.545, 8.269], [-11.437, 1.043, 8.269], [-6.862, 0.626, 8.269], [-2.287, 0.208, 8.269], [-16.493, -2.711, 8.269], [-13.202, -0.904, 8.269], [-8.628, -1.321, 8.269], [-4.053, -1.738, 8.269], [-8.146, 2.85, 8.269], [-13.684, -5.074, 8.269], [-9.109, -5.491, 8.269], [-14.206, -2.919, 7.0], [-9.631, -3.336, 7.0], [-13.724, 1.251, 7.0], [-9.149, 0.834, 7.0], [-4.575, 0.417, 7.0], [-18.78, -2.502, 7.0], [-15.49, -0.695, 7.0], [-10.915, -1.112, 7.0], [-6.34, -1.529, 7.0], [-10.434, 3.058, 7.0], [-5.859, 2.641, 7.0], [-11.397, -5.282, 7.0]]}, "structure_after_dft": {"cell_A": [[-8.668, 5.004, 0.0], [-10.113, -7.507, 0.0], [0.0, 0.0, 31.415]], "symbols": ["Mo", "N", "Si", "N", "N", "Si", "N", "Mo", "N", "Si", "N", "N", "Si", "N", "Mo", "N", "Si", "N", "N", "Si", "N", "Mo", "N", "Si", "N", "N", "Si", "N", "Mo", "N", "Si", "N", "N", "Si", "N", "Mo", "N", "Si", "N", "N", "Si", "N", "Mo", "N", "Si", "N", "N", "Si", "N", "Mo", "N", "Si", "N", "N", "Si", "N", "Mo", "N", "Si", "N", "N", "Si", "N", "Mo", "N", "Si", "N", "N", "Si", "N", "Mo", "N", "Si", "N", "N", "Si", "N", "Mo", "N", "Si", "N", "N", "Si", "N", "Mo", "N", "Si", "N", "N", "Si", "N", "Mo", "N", "Si", "N", "N", "Si", "N", "Mo", "N", "Si", "N", "N", "Si", "N", "Mo", "N", "Si", "N", "N", "Si", "N", "Ru", "Ru", "Ru", "Ru", "Ru", "Ru", "Ru", "Ru", "Ru", "Ru", "Ru", "Ru", "Ru", "Ru", "Ru", "Ru", "Ru", "Ru", "Ru", "Ru", "Ru", "Ru", "Ru", "Ru", "Ru", "Ru", "Ru", "Ru", "Ru", "Ru", "Ru", "Ru", "Ru", "Ru", "Ru", "Ru", "Ru", "Ru", "Ru", "Ru", "Ru", "Ru", "Ru", "Ru", "Ru", "Ru", "Ru", "Ru", "Ru", "Ru", "Ru", "Ru", "Ru", "Ru", "Ru", "Ru", "Ru", "Ru", "Ru", "Ru", "Ru", "Ru", "Ru", "Ru", "Ru", "Ru", "Ru", "Ru", "Ru", "Ru", "Ru", "Ru", "Ru", "Ru", "Ru", "Ru", "Ru", "Ru", "Ru", "Ru", "Ru", "Ru", "Ru", "Ru"], "positions_A": [[-16.648, -3.217, 20.898], [-16.644, -1.545, 22.134], [-16.645, -1.547, 23.869], [-15.202, -2.379, 24.373], [-16.639, -1.563, 19.635], [-16.619, -1.565, 17.907], [-15.155, -2.387, 17.415], [-12.311, -5.719, 20.915], [-12.305, -4.046, 22.147], [-12.31, -4.046, 23.881], [-10.863, -4.881, 24.37], [-12.302, -4.056, 19.679], [-12.322, -4.047, 17.959], [-10.911, -4.91, 17.404], [-13.755, -3.212, 20.905], [-13.759, -1.542, 22.144], [-13.757, -1.544, 23.878], [-12.311, -2.377, 24.373], [-13.755, -1.534, 19.657], [-13.731, -1.53, 17.934], [-12.313, -2.393, 17.48], [-15.201, -0.709, 20.891], [-15.208, 0.96, 22.131], [-15.203, 0.956, 23.867], [-13.76, 0.124, 24.372], [-15.193, 0.97, 19.638], [-15.189, 0.971, 17.913], [-13.738, 0.152, 17.422], [-9.416, -5.717, 20.882], [-9.414, -4.052, 22.124], [-9.421, -4.05, 23.862], [-7.979, -4.883, 24.362], [-9.421, -4.066, 19.589], [-9.407, -4.081, 17.813], [-7.915, -4.921, 17.405], [-10.856, -3.222, 20.89], [-10.858, -1.55, 22.137], [-10.866, -1.547, 23.871], [-9.422, -2.383, 24.362], [-10.857, -1.555, 19.656], [-10.866, -1.571, 17.931], [-9.41, -2.388, 17.393], [-12.308, -0.716, 20.905], [-12.314, 0.954, 22.148], [-12.313, 0.957, 23.881], [-10.866, 0.121, 24.37], [-12.308, 0.95, 19.673], [-12.301, 0.962, 17.951], [-10.9, 0.085, 17.434], [-7.982, -3.216, 20.871], [-7.982, -1.549, 22.126], [-7.979, -1.548, 23.863], [-6.538, -2.382, 24.368], [-7.982, -1.538, 19.63], [-7.984, -1.528, 17.905], [-6.532, -2.347, 17.398], [-9.422, -0.708, 20.885], [-9.419, 0.953, 22.136], [-9.422, 0.954, 23.872], [-7.979, 0.118, 24.366], [-9.436, 0.964, 19.616], [-9.453, 0.965, 17.853], [-7.984, 0.144, 17.399], [-10.866, 1.786, 20.909], [-10.865, 3.457, 22.158], [-10.866, 3.458, 23.889], [-9.42, 2.62, 24.376], [-10.869, 3.455, 19.696], [-10.894, 3.478, 17.982], [-9.469, 2.667, 17.412], [-5.089, -3.209, 20.9], [-5.098, -1.545, 22.148], [-5.091, -1.546, 23.882], [-3.646, -2.38, 24.38], [-5.092, -1.532, 19.654], [-5.079, -1.534, 17.925], [-3.643, -2.381, 17.494], [-6.538, -0.71, 20.893], [-6.542, 0.955, 22.138], [-6.535, 0.954, 23.874], [-5.091, 0.122, 24.378], [-6.529, 0.958, 19.639], [-6.536, 0.96, 17.914], [-5.07, 0.144, 17.407], [-7.984, 1.788, 20.884], [-7.977, 3.451, 22.14], [-7.977, 3.455, 23.875], [-6.533, 2.622, 24.373], [-7.983, 3.456, 19.637], [-7.996, 3.458, 17.909], [-6.526, 2.633, 17.409], [-3.648, -0.711, 20.92], [-3.648, 0.959, 22.158], [-3.644, 0.958, 23.89], [-2.196, 0.124, 24.382], [-3.655, 0.953, 19.684], [-3.632, 0.976, 17.957], [-2.217, 0.12, 17.524], [-5.093, 1.793, 20.908], [-5.091, 3.462, 22.147], [-5.088, 3.459, 23.882], [-3.642, 2.628, 24.381], [-5.097, 3.464, 19.662], [-5.072, 3.458, 17.935], [-3.637, 2.63, 17.512], [-0.752, -0.712, 20.91], [-0.745, 0.958, 22.146], [-0.752, 0.956, 23.879], [0.693, 0.119, 24.37], [-0.75, 0.956, 19.663], [-0.776, 0.942, 17.937], [0.682, 0.124, 17.412], [-8.924, 0.784, 15.174], [-4.548, 0.371, 15.17], [0.215, 0.001, 15.172], [-14.227, -2.909, 15.118], [-9.538, -3.247, 15.188], [-4.969, -3.865, 15.139], [-10.425, 3.035, 15.146], [-6.064, 2.646, 15.166], [-11.416, -5.266, 15.168], [-15.698, -0.631, 15.137], [-11.034, -1.027, 15.142], [-6.422, -1.632, 15.138], [-11.412, 1.058, 13.792], [-6.821, 0.594, 13.78], [-2.256, 0.215, 13.849], [-16.48, -2.716, 13.771], [-11.917, -3.102, 13.838], [-7.368, -3.547, 13.76], [-4.048, -1.763, 13.835], [-8.161, 2.842, 13.779], [-13.701, -5.086, 13.841], [-9.143, -5.472, 13.779], [-13.216, -0.906, 13.776], [-8.628, -1.298, 13.784], [-13.724, 1.251, 12.467], [-9.149, 0.834, 12.467], [-4.575, 0.417, 12.467], [-18.78, -2.502, 12.467], [-14.206, -2.919, 12.467], [-9.631, -3.336, 12.467], [-6.34, -1.529, 12.467], [-10.434, 3.058, 12.467], [-5.859, 2.641, 12.467], [-11.397, -5.282, 12.467], [-15.49, -0.695, 12.467], [-10.915, -1.112, 12.467], [-7.344, -3.545, 11.101], [-11.437, 1.043, 11.101], [-6.862, 0.626, 11.101], [-2.287, 0.208, 11.101], [-16.493, -2.711, 11.101], [-11.918, -3.128, 11.101], [-8.628, -1.321, 11.101], [-4.053, -1.738, 11.101], [-8.146, 2.85, 11.101], [-13.684, -5.074, 11.101], [-9.109, -5.491, 11.101], [-13.202, -0.904, 11.101], [-9.631, -3.336, 9.714], [-13.724, 1.251, 9.714], [-9.149, 0.834, 9.714], [-4.575, 0.417, 9.714], [-18.78, -2.502, 9.714], [-14.206, -2.919, 9.714], [-10.915, -1.112, 9.714], [-6.34, -1.529, 9.714], [-10.434, 3.058, 9.714], [-5.859, 2.641, 9.714], [-11.397, -5.282, 9.714], [-15.49, -0.695, 9.714], [-11.918, -3.128, 8.372], [-7.344, -3.545, 8.372], [-11.437, 1.043, 8.372], [-6.862, 0.626, 8.372], [-2.287, 0.208, 8.372], [-16.493, -2.711, 8.372], [-13.202, -0.904, 8.372], [-8.628, -1.321, 8.372], [-4.053, -1.738, 8.372], [-8.146, 2.85, 8.372], [-13.684, -5.074, 8.372], [-9.109, -5.491, 8.372], [-14.206, -2.919, 7.082], [-9.631, -3.336, 7.082], [-13.724, 1.251, 7.082], [-9.149, 0.834, 7.082], [-4.575, 0.417, 7.082], [-18.78, -2.502, 7.082], [-15.49, -0.695, 7.082], [-10.915, -1.112, 7.082], [-6.34, -1.529, 7.082], [-10.434, 3.058, 7.082], [-5.859, 2.641, 7.082], [-11.397, -5.282, 7.082]]}}], "notes_on_the_results": {"notes": ["in the slab's own method the sheet's conduction edge lies at +0.00 eV from the Fermi level, so with 0.1 eV of smearing electrons enter that band and hold the Fermi level there; the electron barrier uses HSE06's edge with its spin–orbit shift, which lies at +0.07 eV from that one", "some of the sheet's atoms lie about a bond's length from the contact's, so mixed states may lie in its gap"]}, "run_times": ["starting structure from the learned potential PET-MAD, 2 runs (184 to 196 atoms): 199 to 232 s each on 16 vCPUs (AMD EPYC).", "r²SCAN+rVV10 relaxation in our DFT code, 2 runs (184 to 196 atoms): 1,043 to 2,372 s each on 60 vCPUs (AMD EPYC).", "r²SCAN+rVV10 single point in our DFT code, 2 runs (184 to 196 atoms): 368 to 395 s each on 60 vCPUs (AMD EPYC).", "r²SCAN+rVV10 single points on the whole and its two parts in our DFT code, 2 runs (184 to 196 atoms): 282 to 375 s each on 60 vCPUs (AMD EPYC)."]}